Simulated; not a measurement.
{"title": "Selective deposition: HfCl₄ [hafnium tetrachloride] on a layer of the inhibitor AcOH [acetic acid] on bare Mo(110)", "layer": {"each_molecule_binds_by": "AcOH → C₂H₃O* + O* + ½ H₂", "molecules_in_the_full_cell": 6, "molecules_per_nm2": 3.9, "note": "The layer is taken as given here, whether or not it would form and last at a process's temperature."}, "notation": "A star marks what is bound to the surface, and an inhibitor's group is written as its formula in square brackets.", "series": [{"series": "Selective deposition: HfCl₄ [hafnium tetrachloride] on a layer of AcOH [acetic acid] on each surface", "what_changes": "the surface"}, {"series": "Selective deposition: each precursor on a layer of AcOH [acetic acid] on bare Mo(110)", "what_changes": "the precursor"}, {"series": "Selective deposition: HfCl₄ [hafnium tetrachloride] on a layer of each inhibitor on bare Mo(110)", "what_changes": "the inhibitor"}], "method": {"slab": "The slab was cut from the bulk crystal, with 4 atomic layers. The lowest 2 are held at the bulk's places. Its pattern was then repeated in a wider cell. Learned potentials proposed the layer's packing. For this record DFT relaxed all but the 44 held atoms of the slab's 130 (Mo₈₈C₁₂H₁₈O₁₂), in a periodic cell of 12.96 by 13.34 Å at 117° (1.54 nm²) that is 27.5 Å high. Those atoms and that height are the full layer's.", "dft": "Plane-wave PAW DFT, with a cutoff of 540 eV (around which the plane waves fade out), a 2×2 mesh of k-points shifted from Γ by 0.5 and 0.5 of a step, Gaussian smearing of 0.2 eV and a dipole correction. Each gas is one molecule in a box, at the same cutoff. Structures were converged on r²SCAN+rVV10's own forces, to 0.05 eV/Å, or at worst 0.1, unless a doubt says otherwise, by our optimiser, in which a learned potential only chooses the next point. Each energy is then a single point with a search for lower electronic states, magnetic ones included. The values in optB88-vdW and rev-vdW-DF2 are such single points on r²SCAN+rVV10's structures, and not those methods' own minima or saddles.", "search": "The structures were proposed by the potential PET-MAD (PET-MAD-S 1.6, learned from r²SCAN without spin), with D3(BJ) added. For binding, the whole precursor was dropped on the layer from up to 32 starts, and the lowest were briefly annealed with the layer. A reaction's own start counts as bound too, unless the potential's way in to it has a hump that would hinder it. A lower start behind such a hump is noted, or listed as a reaction if it binds by over 1.8 eV. Each search's energies count from the lowest, in DFT, of a few forms of the layer alone, among them any lower one that it had itself made. These reactions were searched, unless a note says otherwise: the sort that is fastest on the clean face and up to two others, at the roomiest places that the layer leaves, and the likeliest of a few sorts of attack on the inhibitor. For each, the precursor was lowered into the layer from up to 32 starts, held with its bonds half made, and annealed. The lowest structures were climbed to saddles, or scanned along those bonds. Where the top was low, the precursor was also drawn back out by stages, to look for a higher point on its way in. DFT then converged the best path's top and its products, but didn't follow the path between them. A saddle has a negative curvature in DFT along the reacting bonds, and may have soft unstable motions besides. Where none was reached, the top is a structure that springs held, without the springs' energy, which can lie above or below the true saddle. Where the way in has a top too, the values are for the one whose free energy at 500 K is estimated to be higher, and each rate takes whichever is higher by its own method and temperature. A second learned potential also annealed some of the best structures, and its structure is used where DFT found that clearly lower. A lower pose or path, or another reaction altogether, may exist.", "states": "All of these are r²SCAN+rVV10's, unless a key names another method. An atom's number is its place in the cell, and a bonded neighbour is any atom within about 1.3 times the sum of the covalent radii, which at a saddle can be a mere contact. Energies count from the surface before the step, with any arriving gas far away. The dipole is the whole cell's, and is positive where its positive end is on top. The room above a site is the mean distance to the inhibitors' nearest heavy atom from points 1.5, 3 and 4.5 Å above it, each counted up to 6 Å. Positions are those of the precursor and the atoms that hold it, with the vacuum along +z.", "rates": "Rates are by transition-state theory, from each named method's energies on r²SCAN+rVV10's structures, with a value for each temperature. The spread is the range of the methods' logarithms. rev-vdW-DF2 and optB88-vdW are close kin, so their agreement shows little. Gases are ideal, with their translation, rigid rotation, symmetry number and spin. Vibrations from the clean face are r²SCAN+rVV10's harmonic ones for the same sort of state without the inhibitor, so they leave out any entropy that crowding takes. Estimated vibrations come from a rule of ours, which turns a gas's rigid motions into soft vibrations and is fitted to calculated ones, so their prefactors are only typical ones. On 919 calculated states, most of them outside that fit, it misses the free energy's thermal part by 12% on average (about 13-fold in a rate at 280 °C), and by far more with bulky ligands, so it's shifted to match a like calculated state where there is one. Every site is taken to cover 0.2 nm², to match the calculated one, to ignore its neighbours and to trap each molecule that strikes it while it's empty. Desorption follows from that by detailed balance. “At once” marks a constant over kT/h, about 10¹³ s⁻¹, where this theory fails and no spread is given. A reaction's rate is how fast an unreacted site is converted for good, if that were its only reaction. A product can fall back until its by-product leaves, or until a further step uses it up, which is assumed to take a second. Only the time that a site spends unreacted is counted, so a rate can exceed that step's. A reaction with no barrier, whose product lies below the bound molecule, is taken straight from the gas, with no wait as that molecule, so its rate is an upper limit. The rate includes the wait for a molecule, so it can't exceed the collisions, and methods that all reach that limit may still differ on the barrier. Tunnelling, other conformers and a weakly bound molecule's free gliding are left out, so the spread isn't the whole error. These are single steps on an ideal face, and not rates of growth."}, "known_errors": ["This method's transition states missed our check against measurements: r²SCAN+rVV10 put 18 of 19, mostly of small molecules on silicon and metals, lower against the gas than experiments do, and was off by 0.38 eV on average (76% of their mean size, or 3.7 decades in a rate at 250 °C), and rev-vdW-DF2 by 0.30 eV (59%). A second check judged r²SCAN+rVV10's mean errors by pass marks that we fixed beforehand. Its measurements are mostly of small molecules, and its desorptions mostly of weakly bound ones, near 200 K. The 55 free-energy barriers to desorption from metals were 22% off, mostly too high, which passes, but is no better than guessing one value for all (rev-vdW-DF2 was 30% off, mostly too low, and misses). Without Au and Ag r²SCAN+rVV10's error is 32%, which would miss. The 31 on bare oxides and graphite were 18% off, which passes (rev-vdW-DF2 was 29% off, and misses). The 20 prefactors of desorption were 1.5 decades off, mostly too high, which only just passes, but is no better than guessing one value for all. The 16 free-energy barriers to a first reaction on metals were 26% off, mostly too low, which misses (rev-vdW-DF2 was 26% off, mostly too low, and misses). The 14 free-energy barriers to a layer's decomposition on metals were 51% off, mostly too high, which misses, and is no better than guessing one value for all (rev-vdW-DF2 was 50% off, and misses). The worst was four times too high, in a perfect layer that left its fragments no free site, and 3 more layers gave no value. The 10 chances that a precursor reacts at a collision were 4.2 decades off, too high in 8, which misses, and is no better than guessing one value for all (rev-vdW-DF2 was 4.0 decades off, too high in 8, and misses). About half of those references are our estimates from the dose that saturates a face, whereas the calculation is for its best site. The 12 chances that H₂ or CH₄ reacts at a collision with a metal were 1.6 decades off, too high in 12, which passes (rev-vdW-DF2 was 1.0 decades off, too high in 10, and passes). The 43 full layers' densities were 27% off, which misses. On metals the outcome was right for 42 of 43 molecules that react on heating, and 18 of 27 that leave whole, which misses. Another 5 of its slowest cases hadn't ended. No rate was checked for a precursor of Mo, Ru or Hf, on a native oxide, or for any precursor on a layer.", "The layer is one packing in a small periodic cell, on an ideal slab, and a missing molecule repeats in every cell. A real layer has a range of gaps, and boundaries and dirt, and can spread aside to make room. A co-reactant can also change it, as by hydrolysing a silane's remaining ligands. So these numbers don't say whether a real film grows. No barrier in a layer has been checked against a measurement.", "Forty cases on layers were searched again, from another seed and with twice the effort. In r²SCAN+rVV10, 76 bound states moved by 0.06 eV on average (5% of the binding), and three were lower by 0.2 to 0.9 eV. 126 reactions' tops moved by 0.15 eV (13% of their mean distance from the gas's level): 12 were lower by 0.2 to 1.3 eV, and 14 higher by 0.2 to 1.0. So the fastest rate at 250 °C moved over a hundredfold on 17 of 75 faces. Both searches share their potentials and their rules for sites, and can miss the same path.", "Outside the rates, energies are electronic ones, extrapolated to no smearing, with no zero-point, thermal or entropy terms and no spin–orbit coupling. They hold for this slab and coverage, and the slab's size wasn't varied for this case.", "These are calculated steps on ideal slabs, and no forecast of whether or where a film grows, even where the methods agree. A rule that we built on such steps called 22 of 50 published cases of selective deposition rightly (44%), where always saying “no selectivity” gets 25."], "on_the_full_layer": {"the_layer_alone": {"room_above_the_roomiest_site_Å": 2.6, "work_function_eV": 3.94, "dipole_e_Å": 0.75}, "binding": {"value": {"quantity": "adsorption energy of the whole precursor, which is negative where it binds", "eV": {"r²SCAN+rVV10": -1.83, "optB88-vdW": -1.68, "rev-vdW-DF2": -1.43}, "agreement": "The slab's 3 methods with dispersion agree on the sign, and span 0.40 eV, or 22% of r²SCAN+rVV10's value."}, "held_by": "bonding of its Hf to an inhibitor's O, bonding of its Cl to the face's Mo and bonding of its Hf to the face's Mo", "shortest_distances_Å": {"its Cl to the face's Mo": 2.5, "its Hf to an inhibitor's O": 2.15}, "height_of_its_Hf_above_the_undisturbed_layer's_highest_heavy_atom_Å": -0.1, "bader_charge_of_the_bound_molecule_e": -0.05}, "reactions": [{"sort": "scission of its Hf–Cl bond", "equation": "HfCl₄ → HfCl₃* + Cl*", "outcome": "The learned potential found no barrier to the change of bonds, and DFT didn't test that.", "values": [{"quantity": "reaction energy with all the products on the surface, from the layer and the gas apart", "eV": {"r²SCAN+rVV10": -2.4, "optB88-vdW": -2.2, "rev-vdW-DF2": -1.99}, "agreement": "The slab's 3 methods with dispersion agree on the sign, and span 0.41 eV, or 17% of r²SCAN+rVV10's value."}], "states": [{"state": "the products on the surface", "energy_eV": -2.4, "lengths_Å": {"Hf131–Cl132": 4.06, "Cl132–Mo67": 2.52}, "height_of_its_Hf_above_the_undisturbed_layer's_highest_heavy_atom_Å": -0.1, "bonded_neighbours_Å": {"Mo67": "O116 2.13, O98 2.22, Cl132 2.52, 10 Mo at 2.77 to 3.23, Hf131 3.58", "Hf131": "O116 2.15, O95 2.23, O98 2.23, Cl133 2.35, Cl135 2.37, Cl134 2.37, Mo69 3.35, Mo87 3.53, Mo67 3.58", "Cl132": "Mo75 2.45, Mo67 2.52, Mo84 2.53"}, "bader_charges_e": {"Mo67": 0.59, "Hf131": 2.56, "Cl132": -0.57}, "work_function_eV": 4.84, "dipole_e_Å": -0.01}]}, {"sort": "the reaction of a pose as DFT relaxed it", "equation": "HfCl₄ → its products* (Hf–Cl parted)", "outcome": "A pose that the learned potential had reached from the gas, with springs keeping the precursor whole, reacted as DFT relaxed it. No barrier before that pose was searched for.", "values": [{"quantity": "reaction energy with all the products on the surface, from the layer and the gas apart", "eV": {"r²SCAN+rVV10": -2.4, "optB88-vdW": -2.2, "rev-vdW-DF2": -1.99}, "agreement": "The slab's 3 methods with dispersion agree on the sign, and span 0.41 eV, or 17% of r²SCAN+rVV10's value."}], "states": [{"state": "the products on the surface", "energy_eV": -2.4, "height_of_its_Hf_above_the_undisturbed_layer's_highest_heavy_atom_Å": -0.1, "bonded_neighbours_Å": {"Hf131": "O116 2.15, O98 2.23, O95 2.24, Cl133 2.35, Cl134 2.37, Cl132 2.37, Mo69 3.35, Mo87 3.53, Mo67 3.58"}, "bader_charges_e": {"Hf131": 2.56}, "work_function_eV": 4.84, "dipole_e_Å": -0.02}], "positions_Å": {"the products on the surface": "Mo67 6.10 6.51 12.79; Mo75 5.64 3.76 12.64; Mo84 8.47 4.31 12.74; Hf131 5.00 8.28 15.71; Cl132 6.19 6.80 17.13; Cl133 2.96 7.61 16.66; Cl134 5.46 10.27 16.90; Cl135 6.78 4.82 14.54"}}], "not_searched": ["No further reaction was searched, since in the learned potential the precursor reacts freely with the face itself."], "rates": {"celsius": [150, 250, 350], "gas_pressure_Pa": 10, "log10_collisions_with_a_site_per_second": [4.2, 4.1, 4.1], "the_whole_molecule": {"vibrations": "estimated", "entropy_of_adsorption_J_per_mol_K_at_250_C_and_1_bar": -177, "desorption": {"log10_prefactor_per_second_at_250_C": 17.1, "arrhenius_activation_energy_eV_at_250_C": {"r²SCAN+rVV10": 1.73, "rev-vdW-DF2": 1.33, "optB88-vdW": 1.58}, "log10_rate_constant_per_second": {"r²SCAN+rVV10": [-3.5, 0.5, 3.1], "rev-vdW-DF2": [1.3, 4.3, 6.4], "optB88-vdW": [-1.7, 1.9, 4.3], "spread": [4.8, 3.8, 3.3]}}, "log10_share_of_sites_taken_if_it_did_not_react": {"r²SCAN+rVV10": [0.0, 0.0, 0.0], "rev-vdW-DF2": [0.0, -0.4, -2.3], "optB88-vdW": [0.0, 0.0, -0.4], "spread": [0.0, 0.4, 2.3]}}, "reactions": [{"equation": "HfCl₄ → HfCl₃* + Cl*", "note": "No barrier was found on the path to its product, so its rate is an upper limit.", "vibrations": "from the clean face and estimated", "log10_rate_per_site_per_second_if_it_were_the_only_reaction": {"r²SCAN+rVV10": [4.2, 4.1, 4.1], "rev-vdW-DF2": [4.2, 4.1, 2.2], "optB88-vdW": [4.2, 4.1, 3.7], "spread": [0.0, 0.0, 1.9]}}, {"equation": "HfCl₄ → its products* (Hf–Cl parted)", "note": "No barrier was found on the path to its product, so its rate is an upper limit.", "vibrations": "estimated", "log10_chance_that_a_colliding_molecule_reacts_before_it_leaves": {"r²SCAN+rVV10": [0.0, 0.0, 0.0], "rev-vdW-DF2": [0.0, 0.0, -1.8], "optB88-vdW": [0.0, 0.0, -0.4], "spread": [0.0, 0.0, 1.8]}, "log10_rate_per_site_per_second_if_it_were_the_only_reaction": {"r²SCAN+rVV10": [4.2, 4.1, 4.1], "rev-vdW-DF2": [4.2, 4.1, 2.2], "optB88-vdW": [4.2, 4.1, 3.7], "spread": [0.0, 0.0, 1.9]}}]}}, "on_the_layer_with_one_molecule_missing": {"the_layer_alone": {"room_above_the_roomiest_site_Å": 2.7, "work_function_eV": 4.01, "dipole_e_Å": 0.69}, "binding": {"value": {"quantity": "adsorption energy of the whole precursor, which is negative where it binds", "eV": {"r²SCAN+rVV10": -2.63, "optB88-vdW": -2.31, "rev-vdW-DF2": -2.2}, "agreement": "The slab's 3 methods with dispersion agree on the sign, and span 0.43 eV, or 16% of r²SCAN+rVV10's value."}, "held_by": "bonding of its Hf to an inhibitor's O, bonding of its Cl to the face's Mo and bonding of its Hf to the face's Mo", "shortest_distances_Å": {"its Cl to the face's Mo": 2.53, "its Hf to an inhibitor's O": 2.06}, "height_of_its_Hf_above_the_undisturbed_layer's_highest_heavy_atom_Å": -0.4, "bader_charge_of_the_bound_molecule_e": -0.14}, "reactions": [{"sort": "scission of its Hf–Cl bond", "equation": "HfCl₄ → HfCl₃* + Cl*"}, {"sort": "the reaction of a pose as DFT relaxed it", "equation": "HfCl₄ → its products* (Hf–Cl parted)", "outcome": "A pose that the learned potential had reached from the gas, with springs keeping the precursor whole, reacted as DFT relaxed it. No barrier before that pose was searched for.", "values": [{"quantity": "reaction energy with all the products on the surface, from the layer and the gas apart", "eV": {"r²SCAN+rVV10": -2.99, "optB88-vdW": -2.66, "rev-vdW-DF2": -2.55}, "agreement": "The slab's 3 methods with dispersion agree on the sign, and span 0.44 eV, or 15% of r²SCAN+rVV10's value."}], "states": [{"state": "the products on the surface", "energy_eV": -2.99, "height_of_its_Hf_above_the_undisturbed_layer's_highest_heavy_atom_Å": -0.2, "bonded_neighbours_Å": {"Hf124": "O116 2.01, O109 2.11, Cl127 2.34, Cl125 2.37, Cl128 2.42, Mo70 3.22, Mo69 3.30, Mo73 3.49"}, "bader_charges_e": {"Hf124": 2.48}, "work_function_eV": 4.57, "dipole_e_Å": 0.22}], "positions_Å": {"the products on the surface": "Mo69 3.90 8.76 12.66; Mo72 1.49 10.77 12.57; Mo73 1.11 8.07 12.66; Mo77 -1.16 10.23 12.72; Hf124 3.01 7.30 15.48; Cl125 1.34 7.64 17.13; Cl126 0.55 9.62 14.57; Cl127 4.36 5.94 16.82; Cl128 3.90 9.54 15.34"}}], "not_searched": ["No further reaction was searched, since in the learned potential the precursor reacts freely with the face itself."], "rates": {"celsius": [150, 250, 350], "gas_pressure_Pa": 10, "log10_collisions_with_a_site_per_second": [4.2, 4.1, 4.1], "the_whole_molecule": {"vibrations": "estimated", "entropy_of_adsorption_J_per_mol_K_at_250_C_and_1_bar": -177, "desorption": {"log10_prefactor_per_second_at_250_C": 17.1, "arrhenius_activation_energy_eV_at_250_C": {"r²SCAN+rVV10": 2.52, "rev-vdW-DF2": 2.09, "optB88-vdW": 2.2}, "log10_rate_constant_per_second": {"r²SCAN+rVV10": [-13.0, -7.2, -3.3], "rev-vdW-DF2": [-7.8, -3.0, 0.2], "optB88-vdW": [-9.1, -4.1, -0.7], "spread": [5.2, 4.2, 3.5]}}, "log10_share_of_sites_taken_if_it_did_not_react": {"r²SCAN+rVV10": [0.0, 0.0, 0.0], "rev-vdW-DF2": [0.0, 0.0, 0.0], "optB88-vdW": [0.0, 0.0, 0.0], "spread": [0.0, 0.0, 0.0]}}, "reactions": [{"equation": "HfCl₄ → HfCl₃* + Cl*"}, {"equation": "HfCl₄ → its products* (Hf–Cl parted)", "note": "No barrier was found on the path to its product, so its rate is an upper limit.", "vibrations": "estimated", "log10_chance_that_a_colliding_molecule_reacts_before_it_leaves": {"r²SCAN+rVV10": [0.0, 0.0, 0.0], "rev-vdW-DF2": [0.0, 0.0, 0.0], "optB88-vdW": [0.0, 0.0, 0.0], "spread": [0.0, 0.0, 0.0]}, "log10_rate_per_site_per_second_if_it_were_the_only_reaction": {"r²SCAN+rVV10": [4.2, 4.1, 4.1], "rev-vdW-DF2": [4.2, 4.1, 4.1], "optB88-vdW": [4.2, 4.1, 4.1], "spread": [0.0, 0.0, 0.0]}}]}}, "run_times": ["annealing of the layer with the learned potential PET-MAD and D3(BJ), 2 runs (123 to 130 atoms): 388 to 445 s each on 16 vCPUs (AMD EPYC).", "search for the precursor's poses on the layer with the learned potential PET-MAD and D3(BJ), 2 runs (128 to 135 atoms): 525 to 689 s each on 16 vCPUs (AMD EPYC).", "search for the precursor's reaction in the layer with the learned potential PET-MAD and D3(BJ), 2 runs (128 to 135 atoms): 2,167 to 2,718 s each on 16 vCPUs (AMD EPYC).", "r²SCAN+rVV10 relaxation of a molecule in the DFT code, with the learned potential PET-MAD choosing the steps (5 atoms): 19 s on 8 vCPUs (AMD EPYC).", "r²SCAN+rVV10 single point of a molecule in the DFT code, with a search for lower electronic states (5 atoms): 35 s on 8 vCPUs (AMD EPYC).", "r²SCAN+rVV10 relaxation, with the learned potential PET-MAD choosing the steps, 11 runs (123 to 135 atoms): 78 to 826 s each on 16 vCPUs (AMD EPYC).", "anneals by molecular dynamics, and relaxations with a learned potential, and not DFT, 3 runs (128 to 135 atoms): 84 to 150 s each on one shared H100.", "r²SCAN+rVV10 single point, with a search for lower electronic states, 9 runs (123 to 135 atoms): 939 to 5,963 s each on 16 vCPUs (AMD EPYC, Intel Xeon).", "rev-vdW-DF2 single point, with a search for lower electronic states, 9 runs (123 to 135 atoms): 599 to 2,031 s each on 16 vCPUs (AMD EPYC, Intel Xeon).", "optB88-vdW single point, with a search for lower electronic states, 9 runs (123 to 135 atoms): 537 to 2,923 s each on 16 vCPUs (AMD EPYC, Intel Xeon).", "rev-vdW-DF2 single point of a molecule in the DFT code, with a search for lower electronic states (5 atoms): 25 s on 8 vCPUs (AMD EPYC).", "optB88-vdW single point of a molecule in the DFT code, with a search for lower electronic states (5 atoms): 25 s on 8 vCPUs (AMD EPYC).", "r²SCAN+rVV10 search for a saddle in the DFT code, with the learned potential PET-MAD choosing the steps (128 atoms): 2,761 s on 16 vCPUs (Intel Xeon)."]}